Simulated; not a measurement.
{"formula": "Al2HfO5", "space_group": "Cmcm", "property": "Seebeck coefficient against doping and temperature", "of": {"carriers": "holes"}, "method": {"name": "Boltzmann equation at a constant relaxation time, on HSE06's bands with spin–orbit coupling, as our own script fitted them to its levels and r²SCAN's", "program": "The DFT code and BoltzTraP2 26.3.1", "known_error": "In our only tests with gaps over 1 eV in r²SCAN, on three oxides and TiCoSb, whose gaps reach 2.2 eV, it fell short of all 14 measured coefficients, typically by a third. Our checks add no k-points between the lines that a note describes, so a value can occasionally be off by several times what they show, above all where many bands cross near an edge, as in a supercell."}, "notes": ["Each mass is that of one parabolic band with as many holes and the same conductivity or Seebeck coefficient.", "The values without an axis are for grains of all orientations side by side.", "While one sign of carrier conducts, the coefficient depends on how the relaxation time changes with energy, and not on its length. The second set of values has scattering in proportion to the density of states, which in doped crystals missed measurements by more, nearly always falling short, and sometimes had the wrong sign.", "Doping only moves the Fermi level in the static crystal's bands, which is crude at 10²¹ per cm³. Phonon drag and polarons are left out, and whether the crystal can be so doped or so heated isn't calculated.", "The remaining notes are on the crystal's structure and ground state.", "The gap in r²SCAN is typically 20 to 30% too narrow, by our tests."], "caution": "Some of these results are doubtful; see the notes after them.", "structure": {"cell": {"a": 3.634, "b": 9.515, "c": 10.216}, "sites": [["Al", "8f", 0, 0.1368, 0.0474], ["Hf", "4c", 0, 0.8119, 0.25], ["O", "4c", 0, 0.2224, 0.25], ["O", "8f", 0, 0.0403, 0.6127], ["O", "8f", 0, 0.3102, 0.5618]], "relaxed_in": "r²SCAN", "starting_structure": "a calculated one from the Materials Project"}, "values": {"net_doping_per_cm3": [1e+18, 1e+19, 1e+20, 1e+21], "seebeck_coefficient_microvolt_per_K": {"300 K": [550, 355, 185, 98], "600 K": [708, 510, 319, 160], "900 K": [789, 591, 395, 212]}, "seebeck_coefficient_with_scattering_by_density_of_states_microvolt_per_K": {"300 K": [473, 277, 97, -8], "600 K": [588, 390, 197, 38], "900 K": [670, 472, 276, 95]}, "seebeck_coefficient_by_axis_microvolt_per_K": {"a": {"300 K": [566, 372, 210, 113], "600 K": [744, 546, 355, 190], "900 K": [828, 629, 433, 248]}, "b": {"300 K": [554, 359, 189, 98], "600 K": [710, 512, 322, 161], "900 K": [794, 595, 399, 217]}, "c": {"300 K": [545, 349, 178, 93], "600 K": [696, 499, 308, 149], "900 K": [773, 575, 379, 195]}}, "conductivity_over_relaxation_time_1e18_per_ohm_m_s": {"300 K": [0.023, 0.23, 2.1, 15], "600 K": [0.015, 0.15, 1.4, 11], "900 K": [0.0097, 0.097, 0.95, 8.2]}, "conductivity_over_relaxation_time_by_axis_1e18_per_ohm_m_s": {"a": {"300 K": [0.0086, 0.086, 0.83, 8.0], "600 K": [0.0071, 0.07, 0.69, 6.2], "900 K": [0.0055, 0.054, 0.54, 5.0]}, "b": {"300 K": [0.019, 0.19, 1.8, 13], "600 K": [0.013, 0.12, 1.2, 9.6], "900 K": [0.0082, 0.082, 0.81, 7.0]}, "c": {"300 K": [0.042, 0.41, 3.8, 25], "600 K": [0.025, 0.25, 2.4, 18], "900 K": [0.015, 0.15, 1.5, 13]}}, "fermi_level_below_the_valence_band_top_eV": {"300 K": [-0.1, -0.04, 0.04, 0.15], "600 K": [-0.28, -0.16, -0.04, 0.1], "900 K": [-0.51, -0.33, -0.15, 0.04]}, "conductivity_mass_in_electron_masses": {"300 K": [1.2, 1.2, 1.3, 1.9], "600 K": [1.9, 1.9, 2.0, 2.5], "900 K": [2.9, 2.9, 3.0, 3.4]}, "seebeck_mass_in_electron_masses": {"300 K": [1.6, 1.6, 1.8, 3.5], "600 K": [2.6, 2.6, 2.8, 3.4], "900 K": [3.3, 3.3, 3.3, 3.6]}, "highest_power_factor_over_relaxation_time_1e10_W_per_m_K2_s": {"300 K": 15, "600 K": 29, "900 K": 37}, "doping_at_that_power_factor_per_cm3": {"300 K": 9e+20, "600 K": 1e+21, "900 K": 1e+21}, "seebeck_coefficient_at_that_power_factor_microvolt_per_K": {"300 K": 102, "600 K": 160, "900 K": 212}, "gap_of_these_bands_eV": 6.82}, "ground_state": {"method": "r²SCAN", "program": "dft", "energy_above_hull_meV_per_atom": 96, "magnetic_order": "none"}, "notes_on_the_results": {"notes": ["The bands are r²SCAN's, corrected by a fit to HSE06's own levels at 41 k-points. Near the edges the fit misses a point that is left out of it by about 4 meV, on average.", "The bands have a gap of 6.82 eV, against a gap of 5.82 eV in r²SCAN with spin–orbit coupling.", "Within 0.3 eV of their top, the valence bands have maxima at Γ (one valley), at a point near k = (0.35, 0.57, 0) (4 valleys, 0.12 eV lower), at a point near k = (0.39, 0, 0.5) (2 valleys, 0.24 eV lower) and at Γ (one valley, 0.29 eV lower). Here k is in the reciprocal axes of the conventional cell. Valleys with a barrier of under 15 meV between them count as one. Where two bands cross, the interpolation can make the crossing look like a valley.", "The sums count the calculated bands' states within 1.2 eV of the band edges, with BoltzTraP2's limit on the Fermi function's argument (fd._FD_XMAX) set to 60. For the second set, our script finds the mean squared velocity at each energy in bins of 0.005 meV, on up to eight randomly shifted k-meshes.", "BoltzTraP2 interpolated the bands from 414 k-points that symmetry leaves distinct, and misses further points near the edges by about 2 meV. The crystal's lattice planes lie up to 10.2 Å apart, so each k-point near a band edge was put on a line of 12 across the zone, at right angles to those planes. As a check, the sums were repeated with lines of half as many, and with a Fourier series that is smoother from one line to the next, each time with other random shifts. That changes the given tables of Seebeck coefficients and conductivities by 2% or less, with a coefficient's size taken as at least 86 μV/K and at most 500.", "The highest power factor is sought among the dopings of 10¹⁷ to 10²¹ per cm³ that give the coefficient the carriers' own sign, and leave the Fermi level within 0.5 eV of the gap. At 600 and 900 K it is still rising at one of those limits."]}, "run_times": {"this_property": ["r²SCAN+SOC single point with band energies, 7 runs (16 atoms, 80 k-points): from 9 s (bands at 5 k-points) to 29 s (bands at 61 k-points) on 16 vCPUs (AMD EPYC), summing to 1.9 min.", "Gaussian-process model of a hybrid's correction to the bands, 3 runs: 2 s each on 4 vCPUs (AMD EPYC), summing to 6 s.", "HSE06+SOC single point with band energies, 2 runs (16 atoms, 24 k-points, light settings): 67 s (bands at 12 k-points) and 71 s (bands at 18 k-points) on 16 vCPUs (AMD EPYC).", "r²SCAN+SOC single point with band energies, 3 runs (16 atoms, 80 k-points): from 40 s (bands at 87 k-points) to 45 s (bands at 86 k-points) on 16 vCPUs (Intel Xeon), summing to 2.1 min.", "BoltzTraP2, band interpolation and Boltzmann transport, 3 runs (16 atoms, 16 bands): from 30 s to 35 s (both of those: 414 irreducible k-points) on 4 vCPUs (AMD EPYC), summing to 95 s.", "BoltzTraP2, band interpolation and search for valleys (16 atoms, 16 bands, 161 irreducible k-points): 3 s on 4 vCPUs (AMD EPYC).", "Together these used 1.8 vCPU-hours."]}}